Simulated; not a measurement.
{"formula": "Li4FeNbPo2O12", "space_group": "P1", "property": "electric field gradients and quadrupole couplings", "method": {"name": "r²SCAN", "program": "dft", "known_error": "In our tests on 74 crystals, none a known magnet or with a U, 83 quadrupole couplings lay typically 10% from the measured ones, but small ones can be far off, and in four salts with nearly degenerate d orbitals Fe's Mössbauer splittings were mostly 1.6 to 3 times too large."}, "notes": ["The gradients are for atoms at rest. Vzz is the tensor's principal value of largest size. A coupling is the size of eQVzz/h, for the isotope's tabulated quadrupole moment Q (Stone, IAEA, INDC(NDS)-0833, 2021). A site's number counts its element's sites in the structure's order.", "Spin–orbit coupling is left out, which can move the gradients at and beside Po. In our tests it moved some heavy elements' by next to nothing, and Bi's in Bi₂Se₃ by over half.", "We haven't compared a gradient at Po1 and Po2 with measurement, so the known error doesn't cover it.", "The gradients are those of the magnetic state, whose order, uneven filling of the orbitals or slight distortion can give a site a gradient or an asymmetry that the structure's symmetry forbids. Where it makes a site's atoms differ, the largest is given. An NQR line leaves out the hyperfine field of that order, which would split it.", "The remaining notes are on the crystal's structure and ground state.", "Nearly all the compounds of Po from which the hull is built are copies of like elements' compounds, so a missing competing phase is likelier than usual.", "r²SCAN can choose the wrong magnetic order, or give one to a crystal that really has none."], "caution": "The crystal's structure or ground state is in some doubt; see the notes after the results.", "values": {"sites": {"Li1": {"Vzz_1e21_V_per_m2": -0.042, "asymmetry": 0.52, "isotope": "7Li", "quadrupole_coupling_size_MHz": 0.041, "highest_NQR_line_MHz": 0.021}, "Li2": {"Vzz_1e21_V_per_m2": 0.158, "asymmetry": 0.38, "isotope": "7Li", "quadrupole_coupling_size_MHz": 0.152, "highest_NQR_line_MHz": 0.078}, "Li3": {"Vzz_1e21_V_per_m2": 0.169, "asymmetry": 0.47, "isotope": "7Li", "quadrupole_coupling_size_MHz": 0.163, "highest_NQR_line_MHz": 0.085}, "Li4": {"Vzz_1e21_V_per_m2": 0.24, "asymmetry": 0.21, "isotope": "7Li", "quadrupole_coupling_size_MHz": 0.232, "highest_NQR_line_MHz": 0.117}, "Fe": {"Vzz_1e21_V_per_m2": 2.36, "asymmetry": 0.38}, "Nb": {"Vzz_1e21_V_per_m2": -2.38, "asymmetry": 0.58, "Vzz_axis": "towards a neighbouring O", "isotope": "93Nb", "quadrupole_coupling_size_MHz": 18.4, "highest_NQR_line_MHz": 2.98}, "Po1": {"Vzz_1e21_V_per_m2": 20.8, "asymmetry": 0.44}, "Po2": {"Vzz_1e21_V_per_m2": -21.8, "asymmetry": 0.27}, "O1": {"Vzz_1e21_V_per_m2": 16.3, "asymmetry": 0.2, "isotope": "17O", "quadrupole_coupling_size_MHz": 10.1, "highest_NQR_line_MHz": 3.01}, "O2": {"Vzz_1e21_V_per_m2": 12.5, "asymmetry": 0.17, "isotope": "17O", "quadrupole_coupling_size_MHz": 7.75, "highest_NQR_line_MHz": 2.31}, "O3": {"Vzz_1e21_V_per_m2": 14.9, "asymmetry": 0.12, "isotope": "17O", "quadrupole_coupling_size_MHz": 9.22, "highest_NQR_line_MHz": 2.76}, "O4": {"Vzz_1e21_V_per_m2": 9.94, "asymmetry": 0.13, "isotope": "17O", "quadrupole_coupling_size_MHz": 6.15, "highest_NQR_line_MHz": 1.84}, "O5": {"Vzz_1e21_V_per_m2": 14.0, "asymmetry": 0.12, "isotope": "17O", "quadrupole_coupling_size_MHz": 8.65, "highest_NQR_line_MHz": 2.59}, "O6": {"Vzz_1e21_V_per_m2": 7.71, "asymmetry": 0.18, "isotope": "17O", "quadrupole_coupling_size_MHz": 4.77, "highest_NQR_line_MHz": 1.42}, "O7": {"Vzz_1e21_V_per_m2": 10.2, "asymmetry": 0.11, "isotope": "17O", "quadrupole_coupling_size_MHz": 6.34, "highest_NQR_line_MHz": 1.9}, "O8": {"Vzz_1e21_V_per_m2": 11.1, "asymmetry": 0.15, "isotope": "17O", "quadrupole_coupling_size_MHz": 6.86, "highest_NQR_line_MHz": 2.05}, "O9": {"Vzz_1e21_V_per_m2": 14.0, "asymmetry": 0.12, "isotope": "17O", "quadrupole_coupling_size_MHz": 8.67, "highest_NQR_line_MHz": 2.59}, "O10": {"Vzz_1e21_V_per_m2": 13.9, "asymmetry": 0.22, "isotope": "17O", "quadrupole_coupling_size_MHz": 8.59, "highest_NQR_line_MHz": 2.55}, "O11": {"Vzz_1e21_V_per_m2": 8.63, "asymmetry": 0.12, "isotope": "17O", "quadrupole_coupling_size_MHz": 5.34, "highest_NQR_line_MHz": 1.6}, "O12": {"Vzz_1e21_V_per_m2": 15.7, "asymmetry": 0.14, "isotope": "17O", "quadrupole_coupling_size_MHz": 9.75, "highest_NQR_line_MHz": 2.91}}}, "structure": {"cell": {"a": 5.163, "b": 5.549, "c": 7.593, "alpha": 95.51, "beta": 89.83, "gamma": 90.04}, "sites": [["Li", "1a", 0, 0, 0], ["Li", "1a", 0.0031, 0.986, 0.5289], ["Li", "1a", 0.4952, 0.4461, 0.0078], ["Li", "1a", 0.4999, 0.3237, 0.5914], ["Fe", "1a", 0.9984, 0.4041, 0.8067], ["Nb", "1a", 0.4991, 0.8951, 0.2944], ["Po", "1a", 0.5038, 0.8839, 0.7969], ["Po", "1a", 0.9972, 0.4076, 0.308], ["O", "1a", 0.1292, 0.3718, 0.0566], ["O", "1a", 0.1815, 0.724, 0.3828], ["O", "1a", 0.1835, 0.0797, 0.7483], ["O", "1a", 0.3078, 0.1958, 0.3812], ["O", "1a", 0.3238, 0.555, 0.7539], ["O", "1a", 0.3589, 0.8825, 0.0598], ["O", "1a", 0.6379, 0.8991, 0.5436], ["O", "1a", 0.6626, 0.5744, 0.2354], ["O", "1a", 0.7002, 0.2008, 0.8683], ["O", "1a", 0.8179, 0.6993, 0.8789], ["O", "1a", 0.8094, 0.0715, 0.2397], ["O", "1a", 0.8687, 0.374, 0.5581]], "relaxed_in": "r²SCAN", "starting_structure": "a guess, made by putting other elements into another crystal's structure, with its cell estimated from like compounds, by learned potentials and a fit to DFT's volumes"}, "ground_state": {"method": "r²SCAN", "program": "dft", "energy_above_hull_meV_per_atom": 96, "magnetic_order": "antiferromagnetic"}, "notes_on_the_results": {"notes": ["By Löwdin's projections, Nb's d orbitals hold 3.02 electrons, and dxy + dx²−y² − (dxz + dyz)/2 − dz² is −0.01, with z along the axis of Vzz. These counts move charge from anions to cations, so they compare only between sites with like neighbours, and to about 0.03 electron. A positive imbalance makes Vzz more positive, but uneven p orbitals, which aren't counted, often outweigh it.", "The remaining notes are on the crystal's structure and ground state.", "The ground state's band edges weren't searched for again with spin–orbit coupling, so its gap with that may be too wide.", "Without a U, the gap in r²SCAN of a compound with moments on an open d shell can be several times too narrow."]}, "run_times": {"this_property": ["r²SCAN single point with electric field gradients (40 atoms, 100 k-points, spin-polarised): 3.8 min on 16 vCPUs (Intel Xeon).", "r²SCAN single point (40 atoms, 100 k-points, spin-polarised): 5.1 min on 16 vCPUs (Intel Xeon).", "Together these used 2.4 vCPU-hours."]}}